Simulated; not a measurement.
{"material": "amorphous SiO₂/largely crystalline HfO₂ with an oxide layer of B, at 3.6×10¹⁴ cations/cm²", "family": "thinner and thicker dipole layers between amorphous silica and largely crystalline hafnia", "design": {"dopant": "B", "codopant": null, "share": 50, "cations": 4}, "added_cations_1e14_per_cm2": {"B": 3.63}, "method": "Learned potentials made this structure. NEP89 quenched the two films, and PET-MAD relaxed them, and then, with every mass set to 25 u, melted the middle of the stack at 5000 K, held it at 3200 K for 4.5 ps, cooled it to 1400 K in 9 ps and then to 100 K, and relaxed it. r²SCAN at 500 eV (PAW, Γ point, dipole correction) then relaxed it for up to 12 steps, towards 0.12 eV/Å. Atoms tagged 0 stayed where the potentials put them, and those tagged 2 moved as one body. The undoped stacks' and crystalline oxides' values were calculated beforehand in the DFT code, with the same PAW files. A threshold shift is the vacuum step of a blank, which is the same stack with a layer of HfO₂, less this stack's. The blank's layer has as many cations as this one. What HSE06 adds to the blank is taken from a blank with eight. No cell was tested for whether bonds still join the silica to the hafnia.", "check_against_measurements": "At this dose the method failed its check. With La, Al and Y, mean shifts from the blank were 0.165 V off, where predicting no shift gives 0.166, though the three came out in the measured order. From the stack with no layer, which wasn't the check's zero, they were 0.05 V off. The measured values were interpolated or scaled from other doses, and the other elements and quantities are unchecked at this one. No measured shift was compared for B.", "limits": "There is no silicon channel, gate metal or fixed charge, and the layer was put at the interface by hand. The potentials have no explicit long-range electrostatics. PET-MAD's energies favour large dipoles more than r²SCAN's do, so it probably exaggerates differences between layers. The slab's free faces can set its gap. The melt's height is fixed by an assumed volume for each oxide, which the added thickness mostly repeats.", "note": "This is one small glass. Its step scatters from glass to glass by 0.6 to 1.2 V, depending on the layer, so only the mean of many is a prediction. A state's shares are as the DFT code divides it among the atoms, and another division would give other shares.", "zero_of_the_shifts": "The blank only adds HfO₂ to HfO₂, which should shift nothing, yet its vacuum step lies 0.21 ± 0.05 V from that of the stack with no layer, for an unknown cause. So the zero of these shifts is unsure by about that much, and those from the blank were mostly more negative than the measured ones. This layer's mean shift is negative from the blank and positive from the stack with no layer, so the calculation doesn't show which way it moves a threshold.", "threshold_shift_of_all_cells_V": {"mean": -0.098, "standard_error": 0.08, "cells": 127, "mean_from_the_stack_with_no_layer": 0.111}, "r2SCAN": {"vacuum_step_hafnia_less_silica_eV": -1.129, "slab_gap_eV": 4.331, "highest_filled_state_shares": {"Si": 0.0, "O": 0.96, "Hf": 0.04, "B": 0.0}, "lowest_empty_state_shares": {"Si": 0.0, "O": 0.45, "Hf": 0.52, "B": 0.02}, "threshold_shift_V": -0.217, "largest_force_left_eV_per_angstrom": 0.1, "dopants": {"B": {"effective_coordination_number": 2.94, "oxygen_bond_angstrom": 1.372, "share_of_its_oxygens_on_Si": 0.17, "share_of_its_oxygens_on_Hf": 0.83}}, "Si_O_Si_bridges": 45, "oxygens_on_one_Si": 6, "O_O_bonds": 0}, "structure_from_the_learned_potentials": {"cell_angstrom": [10.5, 10.5, 28.0], "elements": "Si O Si O O Si Si O Si O O O O Si O Si O O O O Si O Si O O Si Si Si O O O O Si O O Si O O O Si O O O Si O Si O O O O O O O Si Si O O O O O O O Si Si Si O Si O O Si O O Hf Hf Hf Hf Hf O O O Hf Hf O Hf Hf O O O O O O Hf O O O O O O Hf Hf O Hf O O O O O O Hf O O O Hf O Hf O Hf Hf O O O O O Hf O Hf O O O O O Hf Hf O Hf Hf O O O O O O O O O O B B O O O O B B", "tags": "1111001010010000000001011110000101010010101000101011001100011111111100112221222221112211211212121111121211121212221211212212121212211221211121221111111111", "positions_angstrom": [[7.09, 4.782, 9.218], [2.638, 6.029, 10.081], [0.055, 10.363, 13.282], [9.239, 9.622, 12.691], [0.617, 8.298, 5.915], [5.634, 7.336, 8.596], [5.404, 4.178, 11.612], [6.863, 6.361, 9.045], [8.614, 9.515, 11.194], [8.092, 10.269, 7.991], [0.619, 5.64, 6.051], [4.798, 7.66, 9.948], [3.835, 1.949, 5.425], [0.667, 4.243, 6.881], [4.625, 6.351, 7.77], [8.202, 0.136, 6.397], [4.425, 3.103, 7.666], [7.179, 9.641, 5.585], [0.771, 4.534, 8.479], [8.822, 2.155, 8.626], [4.677, 1.736, 8.505], [5.867, 4.088, 10.042], [8.435, 2.931, 7.259], [1.957, 9.304, 10.302], [6.613, 4.184, 12.664], [3.811, 6.785, 10.923], [3.587, 1.725, 11.424], [1.352, 7.004, 6.511], [7.817, 1.752, 6.274], [5.42, 7.312, 5.423], [9.778, 3.491, 6.559], [9.824, 9.127, 10.172], [3.579, 0.453, 6.068], [10.44, 3.388, 10.937], [2.006, 3.444, 6.448], [2.6, 9.377, 11.797], [9.753, 10.49, 5.916], [1.272, 7.04, 8.144], [3.288, 7.911, 12.002], [5.799, 8.831, 5.99], [3.612, 0.163, 11.916], [2.869, 7.014, 5.962], [4.657, 2.772, 12.051], [7.788, 0.97, 9.04], [6.238, 1.427, 8.829], [0.658, 9.84, 6.413], [8.386, 4.637, 10.111], [2.009, 0.063, 5.858], [0.096, 6.001, 10.467], [0.725, 9.852, 8.022], [7.981, 0.39, 10.549], [7.451, 8.414, 11.471], [3.978, 0.544, 7.646], [3.627, 3.347, 6.27], [8.71, 5.813, 13.806], [0.576, 0.994, 10.021], [5.976, 8.555, 7.583], [4.214, 4.76, 5.672], [7.401, 4.099, 7.782], [1.754, 8.039, 18.843], [7.972, 4.799, 14.938], [3.828, 1.762, 9.845], [9.671, 4.781, 11.02], [1.222, 5.902, 9.304], [0.638, 2.014, 11.272], [4.562, 5.582, 11.728], [0.632, 9.926, 9.61], [9.238, 4.996, 12.539], [4.566, 9.791, 5.507], [4.319, 6.324, 6.167], [1.636, 2.348, 16.932], [10.4, 0.073, 14.87], [6.871, 4.465, 21.045], [9.458, 2.712, 22.143], [4.208, 9.714, 22.136], [0.455, 6.379, 18.432], [9.46, 9.712, 22.141], [8.311, 0.965, 22.569], [5.462, 6.213, 20.56], [2.74, 6.214, 20.756], [1.624, 4.465, 21.047], [3.543, 4.963, 16.038], [0.187, 2.903, 14.678], [0.379, 2.582, 18.398], [9.457, 6.211, 22.143], [5.502, 4.468, 22.52], [6.915, 4.263, 18.918], [1.613, 5.838, 16.776], [0.251, 7.967, 22.509], [1.035, 4.423, 18.944], [6.24, 8.879, 16.681], [1.624, 7.965, 21.04], [1.307, 0.893, 19.035], [8.31, 4.465, 22.571], [2.393, 1.788, 14.554], [0.251, 4.46, 22.517], [10.064, 6.202, 14.591], [4.138, 4.109, 17.719], [0.05, 9.78, 18.446], [2.821, 0.774, 16.248], [3.793, 9.906, 15.158], [6.873, 7.96, 21.041], [9.538, 5.696, 17.267], [2.737, 2.717, 20.76], [6.849, 6.579, 17.016], [9.573, 0.777, 17.566], [4.165, 6.756, 15.526], [0.213, 2.707, 20.561], [0.216, 4.793, 15.758], [7.992, 6.211, 20.749], [1.739, 9.628, 17.144], [5.458, 2.723, 20.56], [6.874, 0.965, 21.042], [2.737, 9.716, 20.748], [5.488, 9.928, 18.437], [5.5, 0.966, 22.508], [9.374, 1.593, 15.654], [6.545, 3.352, 14.478], [8.311, 7.958, 22.569], [6.697, 8.232, 18.817], [7.987, 2.716, 20.755], [3.061, 7.968, 22.566], [6.581, 1.021, 18.909], [4.208, 2.716, 22.146], [3.836, 8.86, 18.008], [1.622, 0.964, 21.042], [9.736, 8.033, 18.38], [3.061, 0.963, 22.567], [9.498, 3.311, 16.934], [0.21, 9.716, 20.556], [5.502, 7.965, 22.512], [5.004, 8.43, 15.076], [5.496, 2.817, 18.303], [3.06, 4.468, 22.577], [4.209, 6.215, 22.145], [7.739, 4.81, 17.216], [5.46, 9.71, 20.553], [2.147, 2.377, 11.692], [7.723, 1.732, 14.668], [4.41, 1.085, 17.492], [0.217, 6.21, 20.562], [6.633, 3.202, 16.641], [0.251, 0.96, 22.515], [7.984, 9.712, 20.759], [1.414, 9.568, 12.892], [7.762, 7.025, 13.413], [1.602, 2.868, 14.642], [6.682, 7.797, 17.521], [2.031, 4.191, 14.816], [4.728, 3.869, 14.91], [5.978, 8.509, 13.367], [10.464, 1.303, 12.544], [2.52, 8.81, 17.972], [7.057, 7.995, 12.739]]}, "structure_after_r2SCAN": {"cell_angstrom": [10.5, 10.5, 28.0], "elements": "Si O Si O O Si Si O Si O O O O Si O Si O O O O Si O Si O O Si Si Si O O O O Si O O Si O O O Si O O O Si O Si O O O O O O O Si Si O O O O O O O Si Si Si O Si O O Si O O Hf Hf Hf Hf Hf O O O Hf Hf O Hf Hf O O O O O O Hf O O O O O O Hf Hf O Hf O O O O O O Hf O O O Hf O Hf O Hf Hf O O O O O Hf O Hf O O O O O Hf Hf O Hf Hf O O O O O O O O O O B B O O O O B B", "tags": "1111001010010000000001011110000101010010101000101011001100011111111100112221222221112211211212121111121211121212221211212212121212211221211121221111111111", "positions_angstrom": [[7.128, 4.79, 9.228], [2.658, 6.018, 10.079], [0.129, 10.542, 13.308], [9.295, 9.804, 12.744], [0.617, 8.298, 5.915], [5.634, 7.336, 8.596], [5.461, 4.238, 11.66], [6.863, 6.361, 9.045], [8.714, 9.628, 11.23], [8.092, 10.269, 7.991], [0.619, 5.64, 6.051], [4.804, 7.677, 9.944], [3.835, 1.949, 5.425], [0.667, 4.243, 6.881], [4.625, 6.351, 7.77], [8.202, 0.136, 6.397], [4.425, 3.103, 7.666], [7.179, 9.641, 5.585], [0.771, 4.534, 8.479], [8.822, 2.155, 8.626], [4.677, 1.736, 8.505], [5.938, 4.106, 10.096], [8.435, 2.931, 7.259], [2.055, 9.491, 10.274], [6.671, 4.312, 12.712], [3.814, 6.81, 10.922], [3.669, 1.774, 11.45], [1.352, 7.004, 6.511], [7.817, 1.752, 6.274], [5.42, 7.312, 5.423], [9.778, 3.491, 6.559], [9.937, 9.257, 10.237], [3.579, 0.453, 6.068], [10.541, 3.57, 11.049], [2.006, 3.444, 6.448], [2.653, 9.468, 11.788], [9.753, 10.49, 5.916], [1.272, 7.04, 8.144], [3.264, 7.962, 11.962], [5.799, 8.831, 5.99], [3.704, 0.216, 11.963], [2.869, 7.014, 5.962], [4.723, 2.831, 12.073], [7.788, 0.97, 9.04], [6.238, 1.427, 8.829], [0.658, 9.84, 6.413], [8.457, 4.649, 10.082], [2.009, 0.063, 5.858], [0.108, 6.118, 10.418], [0.725, 9.852, 8.022], [8.013, 0.447, 10.559], [7.613, 8.463, 11.492], [3.978, 0.544, 7.646], [3.627, 3.347, 6.27], [8.957, 6.173, 13.809], [0.602, 1.147, 10.001], [5.976, 8.555, 7.583], [4.214, 4.76, 5.672], [7.401, 4.099, 7.782], [2.244, 8.603, 18.847], [8.27, 5.191, 14.969], [3.868, 1.772, 9.865], [9.698, 4.924, 11.021], [1.243, 5.91, 9.292], [0.705, 2.153, 11.276], [4.582, 5.624, 11.738], [0.7, 10.068, 9.605], [9.22, 5.318, 12.49], [4.566, 9.791, 5.507], [4.319, 6.324, 6.167], [2.18, 3.004, 16.963], [10.556, 0.352, 14.886], [7.361, 5.066, 21.067], [9.949, 3.313, 22.166], [4.698, 10.315, 22.158], [0.927, 6.937, 18.402], [9.951, 10.312, 22.163], [8.802, 1.566, 22.591], [5.952, 6.814, 20.582], [3.23, 6.815, 20.778], [2.115, 5.066, 21.07], [3.917, 5.404, 16.119], [0.583, 3.327, 14.668], [0.88, 3.17, 18.397], [9.948, 6.812, 22.165], [5.992, 5.068, 22.542], [7.404, 4.854, 18.95], [2.04, 6.347, 16.727], [0.742, 8.568, 22.532], [1.513, 5.014, 18.96], [6.739, 9.419, 16.715], [2.115, 8.566, 21.062], [1.8, 1.487, 19.044], [8.8, 5.066, 22.594], [2.75, 2.201, 14.589], [0.741, 5.061, 22.539], [10.394, 6.531, 14.442], [4.58, 4.701, 17.835], [0.545, 10.346, 18.473], [3.339, 1.344, 16.311], [4.306, 10.43, 15.29], [7.364, 8.561, 21.063], [10.012, 6.224, 17.246], [3.228, 3.318, 20.782], [7.366, 7.133, 17.073], [10.087, 1.331, 17.575], [4.642, 7.176, 15.621], [0.703, 3.308, 20.584], [0.633, 5.262, 15.723], [8.482, 6.812, 20.772], [2.243, 10.221, 17.176], [5.949, 3.324, 20.582], [7.365, 1.566, 21.064], [3.228, 10.316, 20.77], [6.005, 10.511, 18.463], [5.991, 1.567, 22.53], [9.786, 2.028, 15.655], [6.866, 3.71, 14.597], [8.802, 8.558, 22.591], [7.221, 8.814, 18.857], [8.477, 3.317, 20.777], [3.551, 8.569, 22.589], [7.083, 1.602, 18.947], [4.698, 3.317, 22.168], [4.334, 9.456, 18.072], [2.112, 1.565, 21.064], [10.236, 8.608, 18.352], [3.551, 1.564, 22.589], [9.961, 3.828, 16.925], [0.7, 10.317, 20.578], [5.992, 8.566, 22.535], [5.436, 8.886, 15.195], [5.948, 3.402, 18.381], [3.551, 5.069, 22.599], [4.7, 6.816, 22.168], [8.201, 5.333, 17.229], [5.951, 10.311, 20.575], [2.227, 2.431, 11.693], [8.067, 2.122, 14.808], [4.901, 1.68, 17.573], [0.707, 6.811, 20.585], [7.068, 3.72, 16.732], [0.742, 1.561, 22.538], [8.474, 10.313, 20.781], [1.456, 9.708, 12.868], [7.928, 7.374, 13.612], [2.002, 3.314, 14.638], [7.196, 8.355, 17.568], [2.435, 4.639, 14.792], [5.042, 4.127, 15.099], [6.186, 8.884, 13.38], [10.516, 1.472, 12.556], [3.018, 9.397, 18.007], [7.23, 8.246, 12.808]]}, "run_times": ["melt and quench of 2 cells with the learned potential PET-MAD, 64 runs (154 atoms): 2,157 to 5,452 s each on 4 vCPUs (AMD EPYC, Intel Xeon).", "r²SCAN relaxation, 128 runs (154 atoms): 102 to 802 s each on 16 vCPUs (AMD EPYC, Intel Xeon).", "HSE06 single point, 4 runs (154 atoms): 323 to 417 s each on 16 vCPUs (AMD EPYC)."]}